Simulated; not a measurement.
{"formula": "FeSeS", "space_group": "Pmn2_1", "property": "band gap under pressure", "method": {"name": "r²SCAN, from cells of slightly less and more volume with the shape and atoms relaxed, at 0 K", "program": "dft", "known_error": "In our tests of r²SCAN on nine mostly stiff crystals without moments, the gap's dE/d ln V was on average 1.0 eV from the measured one and its dE/dP 7 meV per GPa, though a soft crystal's error per GPa can be many times that."}, "caution": "Some of these results are doubtful; see the notes after them.", "structure": {"cell": {"a": 3.482, "b": 4.615, "c": 5.583}, "sites": [["Fe", "2a", 0, 0.2353, 0], ["Se", "2a", 0, 0.4583, 0.3757], ["S", "2a", 0, 0.0419, 0.6297]], "relaxed_in": "r²SCAN", "starting_structure": "a calculated one from the Open Quantum Materials Database"}, "values": {"gap_slope_with_pressure_meV_per_GPa": 6.9, "gap_slope_with_log_volume_eV": -0.95, "least_direct_gap_slope_with_log_volume_eV": -1.24, "hydrostatic_bulk_modulus_GPa": 138}, "ground_state": {"method": "r²SCAN", "program": "dft", "energy_above_hull_meV_per_atom": 33, "band_gap_eV": 1.0, "magnetic_order": "none"}, "notes_on_the_results": {"notes": ["With 2% less and more volume (steps of 0.02 in ln V), and the shape and atoms relaxed, the pressure changes by +2.89 and −2.63 GPa, which is a bulk modulus of 138 GPa. Each 1% of volume changes a by 0.35%, b by 0.34% and c by 0.32%.", "The r²SCAN gap changes by +19 meV when squeezed and by −19 meV when stretched, so dE/d ln V is −0.95 eV and dE/dP is 6.9 meV per GPa.", "The least direct gap changes by +25 meV when squeezed and by −25 meV when stretched, so its dE/d ln V is −1.24 eV and its dE/dP is 9.0 meV per GPa.", "A slope of under 1 eV in the volume is within the method's error, so even its sign is unsure.", "The remaining notes are on the crystal's structure and ground state.", "Another structure of this formula, one from Alexandria in space group P2_1/c, lies 7 meV per atom below the crystal.", "At its size, the gap in r²SCAN is typically 20 to 40% too narrow, by our tests, and can be under half the real one."]}, "run_times": {"this_property": ["r²SCAN relaxation in a fixed cell, 6 runs (6 atoms, 400 k-points): from 17 s (2 steps) to 26 s (4 steps) on 4 vCPUs (AMD EPYC), summing to 2.1 min.", "r²SCAN single point with band energies, 3 runs (6 atoms, 96 k-points, bands at 74 k-points): 9 to 10 s each on 4 vCPUs (AMD EPYC), summing to 28 s.", "Together these used 10 vCPU-minutes."]}}